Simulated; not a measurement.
{"formula": "K2Si2O5", "space_group": "Cc", "property": "relaxed structure and ground state", "method": {"name": "PBE", "program": "VASP 6.6.1", "in_general": "The crystal is relaxed with density functional theory in VASP, a plane-wave PAW code, using PBE, a GGA functional, with spin. DFT starts from a learned potential's guess (PET-MAD or PET-OMat) where that lies near the starting structure, and from the starting structure too where the guess goes far. A few collinear magnetic orders are tried wherever a moment survives, and the relaxation keeps the starting symmetry unless such an order lowers it. All this is at 0 K, for perfectly ordered crystals, without zero-point energy, spin–orbit coupling, a Hubbard U or long-range dispersion forces. VASP gives the energies, forces and stresses, and our own optimiser moves the atoms and the cell, with the stress corrected for the finite cutoff."}, "values": {"volume_Å3_per_atom": 16.05, "density_g_per_cm3": 2.46, "formation_energy_eV_per_atom": -2.506, "band_gap_eV": 4.35, "least_direct_gap_eV": 4.35, "magnetic_order": "none"}, "structure": {"cell": {"a": 16.81, "b": 11.399, "c": 10.122, "beta": 116.64}, "sites": [["K", "4a", 0, 0.0144, 0], ["K", "4a", 0.0298, 0.2301, 0.7588], ["K", "4a", 0.0644, 0.4753, 0.9314], ["K", "4a", 0.164, 0.2225, 0.5927], ["K", "4a", 0.3185, 0.2329, -0.0121], ["K", "4a", 0.3678, 0.2412, 0.3976], ["Si", "4a", 0.1076, 0.2711, 0.2069], ["Si", "4a", 0.2075, 0.0296, 0.3429], ["Si", "4a", 0.2222, 0.4843, 0.7963], ["Si", "4a", 0.3347, 0.0154, 0.6905], ["Si", "4a", 0.3437, 0.4806, 0.6376], ["Si", "4a", 0.4513, 0.2525, 0.7971], ["O", "4a", 0.0453, 0.2941, 0.2956], ["O", "4a", 0.0496, 0.242, 0.0376], ["O", "4a", 0.128, 0.0564, 0.7528], ["O", "4a", 0.1658, 0.3785, 0.8121], ["O", "4a", 0.1648, 0.3941, 0.2291], ["O", "4a", 0.1846, 0.1729, 0.31], ["O", "4a", 0.2457, 0.018, 0.5258], ["O", "4a", 0.2598, 0.4429, 0.6748], ["O", "4a", 0.2959, -0.0013, 0.8149], ["O", "4a", 0.3081, 0.4771, 0.4545], ["O", "4a", 0.3729, 0.1525, 0.711], ["O", "4a", 0.3871, 0.3985, 0.2116], ["O", "4a", 0.4052, 0.0846, 0.2132], ["O", "4a", 0.4159, 0.3691, 0.6866], ["O", "4a", 0.4708, 0.2777, 0.9627]], "relaxed_in": "PBE", "starting_structure": "a measured one from the Crystallography Open Database", "before_relaxation": {"space_group": "Cc", "cell": {"a": 16.322, "b": 11.243, "c": 9.919, "beta": 115.97}, "sites": [["K", "4a", 0, 0.0149, 0], ["K", "4a", 0.0161, 0.2396, 0.7638], ["K", "4a", 0.0547, 0.4792, 0.95], ["K", "4a", 0.1553, 0.2254, 0.6055], ["K", "4a", 0.3037, 0.2333, 0.0013], ["K", "4a", 0.3578, 0.2432, 0.4129], ["Si", "4a", 0.1009, 0.27, 0.2184], ["Si", "4a", 0.1951, 0.0246, 0.3571], ["Si", "4a", 0.2157, 0.486, 0.8062], ["Si", "4a", 0.3231, 0.0186, 0.7031], ["Si", "4a", 0.3374, 0.4822, 0.6475], ["Si", "4a", 0.4413, 0.2522, 0.8048], ["O", "4a", 0.0373, 0.2969, 0.3052], ["O", "4a", 0.0428, 0.2431, 0.0485], ["O", "4a", 0.1147, 0.0592, 0.7687], ["O", "4a", 0.1551, 0.384, 0.8209], ["O", "4a", 0.1637, 0.3885, 0.2445], ["O", "4a", 0.1739, 0.1672, 0.3204], ["O", "4a", 0.2318, 0.0157, 0.5409], ["O", "4a", 0.2513, 0.4411, 0.6821], ["O", "4a", 0.2847, 0.0087, 0.8315], ["O", "4a", 0.3049, 0.4824, 0.4651], ["O", "4a", 0.3608, 0.1557, 0.713], ["O", "4a", 0.3781, 0.3965, 0.2247], ["O", "4a", 0.3949, 0.0816, 0.2278], ["O", "4a", 0.411, 0.3718, 0.6987], ["O", "4a", 0.4587, 0.2742, 0.9705]]}}, "measured": ["Measured at 150 K: a = 16.322 Å, b = 11.243 Å, c = 9.919 Å and β = 115.97° (Acta Crystallographica B, 1998; COD 2003026). The relaxed volume is 5.9% larger. In the measured cell, the relaxed fractional coordinates put every atom within 0.23 Å of its measured place."], "notes_on_the_results": {"notes": ["Relaxed K₂Si₂O₅: space group Cc, 54 atoms in the primitive cell, 16.05 Å³ per atom, 2.46 g/cm³", "Neighbours: K1 has 7 O at 2.62 to 3.28 Å [2 more O at 3.68 to 3.74 Å]. K2 has 6 O at 2.60 to 2.86 Å [KO₆ octahedron, uneven bonds, angles 81 to 106°]. K3 has 6 O at 2.68 to 3.24 Å and 1 K at 3.21 Å [2 more O at 3.52 to 3.60 Å]. K4 and K6 have 8 O at 2.72 to 3.29 Å [1 more O at 3.47 to 3.52 Å]. K5 has 7 O at 2.68 to 3.32 Å [1 more O at 3.44 Å]. Si1, Si2, Si3, Si4, Si5 and Si6 have 4 O at 1.58 to 1.68 Å [SiO₄ tetrahedron, angles 99 to 118°]. O1, O6, O7, O8 and O9 have 2 Si at 1.66 to 1.68 Å (136 to 147° apart) and 2 K at 2.88 to 3.24 Å. O2, O4, O12, O13 and O15 have 1 Si at 1.58 to 1.59 Å and 4 K at 2.66 to 2.92 Å. O3 has 1 Si at 1.58 Å and 3 K (1 at 2.60, 1 at 2.62 and 1 at 2.73 Å). O5 has 2 Si at 1.65 and 1.66 Å (164° apart) and 1 K at 2.87 Å. O10 and O14 have 2 Si at 1.66 to 1.67 Å (142 to 143° apart) and 3 K at 3.01 to 3.32 Å. O11 has 2 Si at 1.66 and 1.67 Å (151° apart) and 2 K at 3.26 and 3.29 Å. The shortest Si–Si distance is 3.11 Å and K–Si 3.43 Å.", "Formation energy: −2.506 eV per atom, from bcc K (space group Im-3m), Si (space group Fd-3m) and O₂ molecules.", "Magnetism: no moments survive from a start with parallel spins.", "Band gap (PBE): 4.35 eV, direct, at Γ."]}, "run_times": {"this_calculation": ["The learned potential PET-MAD, first guess at the structure, which DFT may not use (54 atoms): 21 s on 4 vCPUs (AMD EPYC).", "VASP, PBE single point, 2 runs (54 atoms): 2.4 min (9 k-points, spin-polarised, light settings) and 5.3 min (24 k-points) on 32 vCPUs (Intel Xeon).", "The learned potential PET-OMat, finite-difference Hessian to precondition DFT's relaxation (54 atoms): 22 s on 4 vCPUs (Intel Xeon).", "VASP, PBE relaxation (54 atoms, 9 k-points, 7 steps): 11 min on 32 vCPUs (Intel Xeon).", "VASP, PBE single point with band energies (54 atoms, 12 k-points, bands at 52 k-points): 15 min on 32 vCPUs (Intel Xeon).", "Together these used 18 vCPU-hours."]}}